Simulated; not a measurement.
{"fragment": "Al(dmap)", "formula": "AlC5H12NO", "abbreviations": {"dmap": "1-dimethylamino-2-propoxide, C5H12NO"}, "face": "θ-CuAl₂(001)", "about": "Part of a network of reactions for the thermal atomic layer deposition of CuAl2 on itself. The slab was cut from the crystal at rev-vdW-DF2's lattice (a = 6.044, c = 4.870 Å), and is 7.1 Å thick, with its lowest 55% of atoms held and Al outermost. In rev-vdW-DF2 it had the lowest surface energy of 29 endings of 9 low-index faces that aren't polar, each in its smallest cell, at chemical potentials midway between those of the film's equilibria with its two neighbouring solids. In rev-vdW-DF2's tests of this slab with Cl, CO and an adatom, a finer k-mesh than the energies' moved an energy of adsorption by up to 0.07 eV (5.8%), a wider cell (where the site was the same) by 0.02 eV (1.8%), and more held layers by 0.10 eV (8.0%), where the percentages are of those energies' mean size. The film is taken to be this form of the crystal, though it may grow in another, or be amorphous.", "method": "Plane-wave PAW DFT. rev-vdW-DF2 made the structures and vibrations, from starts that learned potentials proposed, and r²SCAN+rVV10, optB88-vdW and RPBE are single points on those structures. optB88-vdW is close kin to rev-vdW-DF2, so their agreement shows little, and RPBE has no dispersion, so it binds large fragments too weakly. A star marks what is adsorbed. Each fragment is alone in its cell on a clean face, where a film that grows is crowded and rough. Energies are electronic, with no zero-point energy unless they say so. The slab is Al64Cu24, with its lowest 48 atoms held, in a cell of 1.46 nm² by 25 Å, with a dipole correction. Its k-mesh is 3×3 for structures and 3×3 for energies, which are extrapolated from a Gaussian smearing of 0.2 eV. Each energy had a search for lower electronic states. rev-vdW-DF2's also tested for a magnet, and the other methods have spin only where it found one. Free molecules and solids were relaxed in rev-vdW-DF2 too, in cells and meshes of their own, and each method has one cutoff for them and the slab. Atoms count as bonded within 1.22 times the sum of their covalent radii plus 0.1 Å, and hollows of different stacking aren't told apart. Wavenumbers are with the slab held still, so by the reduced mass the stretch of a bond to one of its atoms is too low, by up to about half where that atom is much the lighter.", "search": "The learned potential PET-MAD relaxed 112 starts, which were made by docking it at random sites. It then tried 96 changes to the lowest. Another learned potential relaxed 144 more starts. DFT relaxed 5 of the proposed structures.", "known_errors": ["Against 9 binding energies of H, O and small molecules on Ru, Rh and Ir, derived from measurements, the mean absolute error was 0.33 eV (29% of the mean size) in rev-vdW-DF2, 0.49 (43%) in r²SCAN+rVV10, 0.33 (29%) in optB88-vdW and 0.29 (25%) in RPBE. In rev-vdW-DF2, all of them were too strong. RPBE's error is mostly that of NH₃ and two alkanes, which it binds too weakly or not at all. In rev-vdW-DF2, 7 differences between them of over 0.2 eV (0.61 on average) were 25% off, and 100% had the right sign. So rev-vdW-DF2 missed our pass mark (0.2 eV and 25%, with differences under 50% off and 85% right in sign). Trends between faces are barely tested. No measured case had a halogen, a precursor or a large ligand, or was on Mo or a compound.", "In all 26 whole reactions that were checked against tabulated enthalpies (of metal halides, carbonyls and RuO₄), all four methods put the way from the gaseous precursor to the film too far uphill, by a mean 1.6 to 1.9 eV a molecule (47% to 57% of the mean size). Their spread doesn't show this error, and how it's shared among the steps is unknown.", "A random 75 early fragments were searched again, about three times as hard and from another seed. In rev-vdW-DF2 that found a state over 0.1 eV lower (3% of a mean formation energy) in 6 of them, by at most 0.8 eV. The larger ones among them had had about 50 to 65 starts on PET-MAD, where later ones have 112."], "formation_energy_eV": {"reaction": "Al(solid) + 5 CH4(g) + H2O(g) + NH3(g) → Al(dmap)* + 6.5 H2(g)", "rev-vdW-DF2": 2.37, "r²SCAN+rVV10": 2.83, "optB88-vdW": 2.12, "RPBE": 4.56, "range": "2.44 eV, 82% of their mean size (0.71 eV without RPBE)", "signs": "agree"}, "in_rev-vdW-DF2": {"bonded": "Al to 4 Al and 1 Cu; O to 1 Al", "bonds_to_the_slab_Å": {"Al1–Cu(s)": [2.55], "Al1–Al(s)": [2.62, 2.63, 2.86, 2.92], "O8–Al(s)": [1.89]}, "own_bonds_Å": {"C2–C6": 1.52, "Al1–O8": 1.89, "C6–O8": 1.43, "C6–C9": 1.53, "Al1–N12": 2.12, "C9–N12": 1.49, "N12–C13": 1.48, "N12–C17": 1.48}, "bader_charge_e": 0.04, "bader_charges_e": {"Al1": 1.05, "C2": 0.02, "C6": 0.5, "O8": -1.46, "C9": 0.29, "N12": -1.12, "C13": 0.29, "C17": 0.28}, "work_function_eV": {"clean": 4.06, "with_it": 2.78}, "d_band_centre_of_the_bonded_atoms_when_clean_eV": -3.8, "largest_move_of_a_slab_atom_Å": 0.32, "poses_and_their_eV_above_it_on_the_structures_mesh": [["Al to 4 Al and 1 Cu; O to 1 Al", 0.0], ["Al to 3 Al; O to 1 Al", 0.08]], "structure_Å": "Al1 0.00 0.00 1.57; C2 -2.25 -2.90 3.46; H3 -2.34 -3.77 2.79; H4 -2.31 -3.26 4.50; H5 -3.10 -2.23 3.26; C6 -0.94 -2.18 3.23; H7 -0.09 -2.89 3.37; O8 -0.86 -1.65 1.90; C9 -0.79 -0.97 4.15; H10 -1.72 -0.38 4.10; H11 -0.61 -1.27 5.19; N12 0.30 -0.08 3.66; C13 0.20 1.27 4.26; H14 -0.78 1.70 4.01; H15 0.98 1.91 3.83; H16 0.32 1.22 5.36; C17 1.64 -0.65 3.96; H18 2.41 0.00 3.53; H19 1.78 -0.73 5.05; H20 1.74 -1.64 3.50; Cu(s) 0.02 -0.26 -0.97; Al(s) 1.17 1.92 0.23; Al(s) 2.17 -1.12 0.08; Al(s) -2.06 0.95 0.23; Al(s) -0.90 -2.40 0.17"}, "run_times": ["a search for a fragment's poses with the learned potential PET-MAD (108 atoms): 907 s on 16 vCPUs (AMD EPYC).", "relaxations with a learned potential, and not DFT (108 atoms): 34 s on one shared H100.", "rev-vdW-DF2 relaxation of a slab, 6 runs (88 to 108 atoms): 45 to 592 s each on 16 vCPUs (AMD EPYC).", "rev-vdW-DF2 single point on a slab, with a search for lower electronic states, 4 runs (88 to 108 atoms): 29 to 395 s each on 16 vCPUs (AMD EPYC).", "r²SCAN+rVV10 single point on a slab, with a search for lower electronic states, 2 runs (88 to 108 atoms): 112 to 229 s each on 16 vCPUs (AMD EPYC).", "optB88-vdW single point on a slab, with a search for lower electronic states, 2 runs (88 to 108 atoms): 32 to 67 s each on 16 vCPUs (AMD EPYC).", "RPBE single point on a slab, with a search for lower electronic states, 2 runs (88 to 108 atoms): 34 to 70 s each on 16 vCPUs (AMD EPYC).", "rev-vdW-DF2 force constants of an adsorbate by finite differences in the DFT code, 4 runs (108 atoms): 1,015 to 1,109 s each on 16 vCPUs (AMD EPYC)."]}